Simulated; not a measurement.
{"material": "amorphous Zn₆₂Sn₃₈ oxide", "family": "amorphous oxide semiconductors", "design": {"base": "Sn", "second": "Zn", "second_percent": 62, "third": null, "third_percent": 0, "fourth": null, "fourth_percent": 0}, "nominal_atomic_percent": {"O": 57.98, "Sn": 15.97, "Zn": 26.05}, "method": "The learned potential PET-MAD-S 1.6 cooled 6 melts of about 100 atoms (starting temperature 3200 to 3400 K) at 70 to 670 K/ps, with its pressure corrected to DFT's, to 45% of their starting temperature, and then to 300 K in a few ps. r²SCAN+rVV10 then relaxed each glass's atoms and volume at 0 K. Springs kept the hot anions from pairing. So fast a quench leaves more disorder than a real glass has, and the composition may really crystallise or unmix. VASP then calculated the cells in r²SCAN+rVV10 at one k-point, without spin. A cell counts as relaxed if no force is over 0.15 eV/Å. A learned potential proposes how the ions follow a strain or a field, and directions in which it slides are pinned. That can leave one cell's modulus a fifth too high. The moduli are Voigt's averages, an upper bound. Neighbours are counted within 1.32 times the cation's usual distance to its three nearest anions, and their means are over the cations. The mean bond length averages each kind of bond's median. The formation energy is from the elements' crystals and molecules, whose runs had their own cutoff and k-meshes, with no correction. The electrons' responses are plain r²SCAN's. ε∞ is from our DFT code, by perturbation theory on a 3×3×3 mesh, with the cells as VASP had relaxed them. The ions' part of κ is VASP's, with Born charges from a finite field at one k-point. The spectrum is VASP's, of independent electrons on a 3×3×3 mesh, with the empty bands raised by HSE06's shift. Tauc's line is fitted where α is 30,000 to 200,000 per cm, and no gap is given where it ends well below the cells' lowest transitions. The index is at 633 nm, from our DFT code's ε∞, with that spectrum's dispersion.", "check_against_measurements": {"summary": "Against measurements on dense films and bulk glasses of oxides and oxynitrides, this method's mean error, and its root-mean-square error in a change, were: density 1% low and 5% (45 cases); Young's modulus 18% low and 21% (29 cases); index 1% high and 3% (34 cases); dielectric constant κ 3% low and 37% (76 cases); Tauc gap 13% low and 23% (31 cases, and 1 with no value). Over amorphous materials of all sorts, they were 1% high and 2% for 50 bond lengths, and 1% high and 13% for 53 coordination numbers. No formation energy or thermal conductivity was compared. Those cases had ε∞ from VASP's finite field at one k-point, so the index and κ with our DFT code's ε∞ haven't been compared with measurements.", "properties": {"density": {"bar": "met", "least_change_taken_as_resolved": "12%"}, "Young's modulus": {"bar": "missed, with an error in a change of 21% (23% among films), against a bar of 11% and 64% for predicting no change", "least_change_taken_as_resolved": "26%"}, "refractive index": {"bar": "missed, with an error in a change of 4.1% among films, against a bar of 3.5% and 19% for predicting no change", "least_change_taken_as_resolved": "7%"}, "dielectric constant κ": {"bar": "missed, with an error in a change of 37% (45% among films), against a bar of 15% and 90% for predicting no change", "least_change_taken_as_resolved": "57%"}, "mean bond length": {"bar": "missed, with an error in a change of 2.7% among films, against a bar of 2% and 22% for predicting no change", "least_change_taken_as_resolved": "4%"}, "mean coordination number": {"bar": "missed, with an error in a change of 13% (15% among films), against a bar of 10% and 69% for predicting no change", "least_change_taken_as_resolved": "17%"}}}, "density_g_per_cm3": {"mean": 6.136, "standard_error": 0.04, "cells": 6}, "youngs_modulus_gpa": {"mean": 110.144, "standard_error": 4.805, "cells": 6}, "refractive_index": {"mean": 2.141, "standard_error": 0.013, "cells": 4}, "static_dielectric_constant": {"mean": 15.056, "standard_error": 0.464, "cells": 4}, "mean_coordination": {"mean": 4.901, "standard_error": 0.05, "cells": 6}, "mean_bond_length_angstrom": {"mean": 2.023, "standard_error": 0.003, "cells": 6}, "formation_energy_ev_per_atom": {"mean": -1.667, "standard_error": 0.005, "cells": 6}, "reuss_lower_bound_on_youngs_modulus_gpa": 100.035, "neighbours": {"O": {"Sn": {"number": 1.566, "median_distance_angstrom": 2.058}, "Zn": {"number": 1.983, "median_distance_angstrom": 1.996}}, "Sn": {"O": {"number": 5.677, "median_distance_angstrom": 2.058}}, "Zn": {"O": {"number": 4.423, "median_distance_angstrom": 1.996}}}, "notes_on_the_results": {"remarks": ["1 of the 6 melts showed Bragg peaks at first, and ended amorphous only when cooled again, faster.", "HSE06's highest filled and lowest empty levels at Γ, which may be a defect's, lie 2.47, 2.03, 1.87, 2.36 eV apart in the cells. It puts the six levels on each side of the gap 1.20 eV further apart, on average, than r²SCAN does.", "No Tauc gap is given, since the fitted line ends below the cells' lowest transitions.", "The cells' own indices are 2.124, 2.171, 2.155, 2.114, and those cells' mean density is 6.140 g/cm³."]}, "run_times": ["r²SCAN response to a field in our DFT code, 4 runs (100 atoms): 29 to 33 s each on one H100."]}